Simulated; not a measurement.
{"formula": "CaNi4Ga4", "space_group": "P4_2/nmc", "property": "orbital make-up of the electronic states", "method": {"name": "r²SCAN, with Löwdin's projections of the states", "program": "our DFT code", "known_error": "In our tests on 61 crystals, our DFT code and VASP agreed within 0.05 eV on a centre and 1 point on a share nine times in ten, but another choice of orbitals often changes a share by 10 to 60% of itself, and typically moves a centre by 0.1 eV, or by 0.3 for an early metal's d and 0.7 for a metal's p."}, "notes": ["Our DFT code projects the states on free atoms' orbitals, made orthogonal by Löwdin's method, and our own script averages over energy, so counts and shares are approximate.", "A shell's centre is the mean energy of the middle 80% of its filled states, over all its element's atoms, and its marks are the means around their 10% and 90% points. Its count includes its share of the bonds, so a formally empty shell has one too.", "Energies are from the Fermi level, and states are counted down to −12 eV, or −17 for Ga 4s and Ga 4p. A shell may have gaps between its marks, so its centre is a mean and needn't be a level. Weight in a distant band can pull a mark far out, and the centre too.", "Densities of states are of both spins, and are converged to about 5%, except beside narrow peaks and in dips. Those at the Fermi level are averaged over about 0.1 eV, so beside a steep edge they take in its tail.", "The rest of the states lies in shells that aren't named, such as most elements' outer s, or in no orbital, as between the atoms. Most metals' empty p shells aren't projected on, so their neighbours' counts and shares take in part of that weight.", "The empty d shell of Ca is projected on for the shares, and not for the counts.", "The d shell of Ca is wide enough to take in part of the neighbours' states, so its weight at the Fermi level can be too high."], "values": {"filled_shells": {"Ni 3d": {"electrons_per_atom": 8.9, "centre_eV": -1.95, "lower_mark_eV": -3.3, "upper_mark_eV": -0.8}, "Ga 4s": {"electrons_per_atom": 1.2, "centre_eV": -7.01, "lower_mark_eV": -9.8, "upper_mark_eV": -2.7}, "Ga 4p": {"electrons_per_atom": 2.5, "centre_eV": -3.61, "lower_mark_eV": -7.8, "upper_mark_eV": -0.8}}, "states_at_the_fermi_level_per_eV_per_atom": 0.61, "mean_states_per_eV_per_atom_in_ranges_from_the_fermi_level": {"−1.5 to 0 eV": 1.01, "−0.3 to 0 eV": 0.53, "0 to 0.3 eV": 0.53, "0 to 1.5 eV": 0.39}, "shares_at_the_fermi_level_percent": {"Ni 3d": 54, "Ga 4p": 28, "Ca 3d": 6, "Ga 4s": 5, "the rest": 6}, "states_at_the_fermi_level_per_eV_per_atom_of_its_element": {"Ca 3d": 0.35, "Ni 3d": 0.74, "Ga 4s": 0.074, "Ga 4p": 0.38}}, "structure": {"origin_choice": 2, "cell": {"a": 5.602, "c": 8.396}, "sites": [["Ca", "2a", 0.75, 0.25, 0.75], ["Ni", "8g", 0.25, 0.0273, 0.6568], ["Ga", "8g", 0.25, 0.0304, 0.9447]], "relaxed_in": "r²SCAN", "starting_structure": "a calculated one from the Alexandria database"}, "ground_state": {"method": "r²SCAN", "program": "our DFT code", "energy_above_hull_meV_per_atom": 84, "magnetic_order": "none"}, "notes_on_the_results": {"notes": ["Within 1.5 eV of the Fermi level the density of states, per eV and atom and averaged over about 0.1 eV, is highest (2.13) at −1.45 eV. It stays above half of that from −2.68 to −1.02 eV, which reaches beyond those 1.5 eV. Within 1.5 eV of the Fermi level it is lowest (0.26) at the upper end of that range."]}, "run_times": {"this_property": ["Our DFT code, r²SCAN single point with density of states, 2 runs (18 atoms, 245 k-points, 1,152-point k-mesh for the density of states): 21 to 34 s each on 16 vCPUs.", "Of these, the runs added for the analysis of the shells (methods run: r²SCAN) used 9.1 vCPU-minutes.", "Of these, the runs added for the analysis of the Fermi level (methods run: r²SCAN) used 5.6 vCPU-minutes.", "A calculation may also rest on runs that weren't added for it."]}}